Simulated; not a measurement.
{"formula": "Mn2Ni", "space_group": "Pnma", "property": "magnetic ground state among collinear orders", "method": {"name": "r²SCAN", "program": "dft", "known_error": "On metals of V to Ni other than oxides and halides in our tests, it told rightly whether a magnet has a net moment or is an antiferromagnet in 82 of 96, made strong magnets' net moments 14% too large on average, and gave moments to 13 of 22 that have no magnetic order. Its competing phases and elements may have used one too. Put on one zero, their energies agreed within 0.13 meV per atom in nine of ten, but about one magnetic run in fifty ended in another state."}, "notes": ["The moments are spins alone, and a site's is that within a sphere whose radius is about 0.4 of its atom's shortest bond.", "A label such as Mn1 counts that element's sites, in the structure's order.", "r²SCAN can give a metal moments that are too large, or that the real one lacks, and can choose the wrong order.", "r²SCAN's large moments on Mn made several metals' volumes over 5% too large in our tests."], "caution": "Some of these results are doubtful; see the notes after them.", "structure": {"cell": {"a": 5.025, "b": 4.076, "c": 7.577}, "sites": [["Mn", "4c", 0.0826, 0.25, 0.2785], ["Mn", "4c", 0.1528, 0.25, 0.9363], ["Ni", "4c", 0.1539, 0.25, 0.603]], "relaxed_in": "r²SCAN", "starting_structure": "a calculated one from the Alexandria database"}, "values": {"magnetic_order": "antiferromagnetic", "kind_of_order_is_decided_in_this_method": true, "net_moment_μB_per_formula_unit": 0.0, "site_moments_μB": {"Mn1": [3.61, -3.61], "Mn2": [3.7, -3.7], "Ni": [0.55, -0.55]}, "list_of_orders": [{"order": "the ground state's order (spins opposed in all of the Mn1–Mn1 pairs at 2.55 Å, all of the Mn1–Mn2 pairs at 2.62 Å, half at 2.71 Å and none of the Mn2–Mn2 pairs at 3.78 Å)", "energy_meV_per_magnetic_atom": -111}, {"order": "spins opposed in all of the Mn1–Mn1 pairs at 2.55 Å, all of the Mn1–Mn2 pairs at 2.62 Å, all at 2.71 Å and all of the Mn2–Mn2 pairs at 3.78 Å", "energy_meV_per_magnetic_atom": -93}, {"order": "spins opposed in all of the Mn1–Mn1 pairs at 2.55 Å, all of the Mn1–Mn2 pairs at 2.62 Å, half at 2.71 Å and all of the Mn2–Mn2 pairs at 3.78 Å", "energy_meV_per_magnetic_atom": -85}, {"order": "parallel spins", "energy_meV_per_magnetic_atom": 0}]}, "ground_state": {"method": "r²SCAN", "program": "dft", "energy_above_hull_meV_per_atom": 41}, "notes_on_the_results": {"notes": ["By their coarse meshes of k-points, the list's energies can be several meV off.", "Spins are parallel out to 2.49 Å, and opposed in half of the Mn1–Ni pairs at 2.52 Å and in none of the Mn2–Ni pairs at 2.53 Å.", "This is the lowest state found from 68 collinear starts. The list's distances and energies, per Mn or Ni atom, are from rougher runs with fewer k-points, on one structure close to the final one. With the two compared states relaxed and with the full k-points, this state lies 59 meV per Mn or Ni atom below parallel spins. The list leaves out further states, from −71 up.", "In its magnetic order, a distortion strains the crystal by up to 0.2% and shifts atoms by up to 0.09 Å, which is averaged out in the structure that is given."]}}